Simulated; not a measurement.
{"formula": "CuAuGa2Se4", "space_group": "I-42m", "property": "relaxed structure and formation energy", "method": {"name": "r²SCAN", "program": "dft", "known_error": "On compounds other than oxides and halides in our tests, it missed measured formation enthalpies by 0.06 eV per atom and volumes by 1.6% on average. Its competing phases and elements may have used any of our builds. Put on one zero, their energies agreed within 0.13 meV per atom in nine of ten, but about one magnetic run in fifty ended in another state."}, "notes": ["A learned potential took the relaxation's first steps, and DFT finished it. No distortion of lower symmetry was looked for, except any that an order of spins or orbitals brings, so the crystal may be unstable against one.", "The values with spin–orbit coupling rest on a further run, with no atom moved. All the others leave it out.", "The hull is built from a list of measured and predicted phases of these elements, in the same method. Most of those were relaxed by a learned potential and then loosely by DFT, which in a few left the potential's cell as it was.", "In our tests the cohesive energies of 22 transition metals missed by 0.4 eV per atom on average, and a compound carries its elements' errors in proportion.", "The formation energy is relative to fcc Cu, fcc Au, α-Ga and trigonal Se.", "Our list of phases has no other structure of this formula, so none was compared.", "r²SCAN puts Cu's and Ag's filled d levels too high, so such a compound's gap is typically 0.6 to 1.1 eV too narrow, and can close."], "caution": "Some of these results are doubtful; see the notes after them.", "values": {"formation_energy_eV_per_atom": -0.455, "energy_above_hull_meV_per_atom": 68, "cohesive_energy_eV_per_atom": 3.34, "band_gap_eV": 0.0, "states_at_fermi_level_per_eV_per_atom": 0.005, "unenhanced_sommerfeld_coefficient_mJ_per_K2_per_mol_of_atoms": 0.012, "density_g_per_cm3": 6.42, "volume_Å3_per_atom": 23.15, "magnetic_order": "none", "formation_energy_with_spin_orbit_eV_per_atom": -0.451, "band_gap_with_spin_orbit_eV": 0.0, "states_at_fermi_level_with_spin_orbit_per_eV_per_atom": 0.0, "dimensions_of_bonding": 3, "is_polar": false, "nearest_neighbours_Å": {"Cu–Se": 2.4, "Ga–Se": 2.45, "Au–Se": 2.58}, "neighbours": {"Cu": "4 Se at 2.40 Å [CuSe₄ tetrahedron, angles 103 to 113°]", "Au": "4 Se at 2.58 Å [AuSe₄ tetrahedron]", "Ga": "4 Se at 2.45 Å [GaSe₄ tetrahedron]", "Se": "1 Cu at 2.40 Å, 2 Ga at 2.45 Å and 1 Au at 2.58 Å"}, "shortest_distances_of_other_pairs_Å": {"Cu–Au": 3.99, "Ga–Ga": 3.99}, "lowest_mixture_of_other_formulas": [{"formula": "CuGaSe2", "space_group": "I-42d", "share_of_atoms": 0.5, "formation_energy_eV_per_atom": -0.575, "structure_is_from": "the Materials Project"}, {"formula": "Ga2Se3", "space_group": "Cc", "share_of_atoms": 0.312, "formation_energy_eV_per_atom": -0.704, "structure_is_from": "the Materials Project"}, {"formula": "AuSe", "space_group": "C2/m", "share_of_atoms": 0.125, "formation_energy_eV_per_atom": -0.132, "structure_is_from": "the Materials Project"}, {"formula": "Au", "share_of_atoms": 0.062}], "energy_above_that_mixture_meV_per_atom": 68}, "structure": {"cell": {"a": 5.638, "c": 11.652}, "sites": [["Cu", "2a", 0, 0, 0], ["Au", "2b", 0, 0, 0.5], ["Ga", "4d", 0, 0.5, 0.25], ["Se", "8i", 0.2357, 0.2357, 0.1278]], "relaxed_in": "r²SCAN", "before_relaxation": {"source": "a calculated one from the Alexandria database", "space_group": "I-42m", "cell": {"a": 5.733, "c": 11.735}, "sites": [["Cu", "2a", 0, 0, 0], ["Au", "2b", 0, 0, 0.5], ["Ga", "4d", 0, 0.5, 0.25], ["Se", "8i", 0.2359, 0.2359, 0.1265]]}}, "notes_on_the_results": {"notes": ["The states at the Fermi level are averaged over about 0.1 eV. The mesh of k-points doesn't resolve so few, so they and the Sommerfeld coefficient are only rough.", "Through its 4 Se, Cu shares corners with 4 Au and 8 Ga. Through its 4 Se, Au shares corners with 4 Cu and 8 Ga. Through its 4 Se, Ga shares corners with 4 Cu, 4 Au and 4 Ga (Ga–Se–Ga 109°).", "No lower state came from starting with parallel spins.", "Any gap is under 0.05 eV, as the valence and conduction bands touch or nearly do.", "With spin–orbit coupling any gap is at most 0.05 eV."]}, "run_times": {"relaxation_and_ground_state": ["The learned potential PET-MAD, first guess at the structure, which DFT may not use (8 atoms): 12 s on 4 vCPUs (AMD EPYC).", "r²SCAN single point, 5 runs (8 atoms): from 11 s (200 k-points, light settings) to 24 s (600 k-points) on 4 vCPUs (AMD EPYC), summing to 86 s.", "r²SCAN relaxation (8 atoms, 200 k-points, 4 steps): 18 s on 4 vCPUs (AMD EPYC).", "r²SCAN single point with band energies, 2 runs (8 atoms, 245 k-points): 14 s (bands at 3 k-points) and 30 s (bands at 114 k-points) on 4 vCPUs (AMD EPYC).", "r²SCAN single point with band energies (8 atoms, 245 k-points, bands at 336 k-points): 22 s on 16 vCPUs (AMD EPYC).", "r²SCAN single point with density of states (8 atoms, 5×5×5 k-mesh, 10×10×10 k-mesh for the density of states): 25 s on 4 vCPUs (AMD EPYC).", "r²SCAN+SOC single point with density of states (8 atoms, 5×5×5 k-mesh, 10×10×10 k-mesh for the density of states): 68 s on 16 vCPUs (AMD EPYC).", "r²SCAN+SOC single point with band energies (8 atoms, 5×5×5 k-mesh, bands at 10 k-points): 13 s on 16 vCPUs (AMD EPYC).", "Together these used 40 vCPU-minutes."]}}